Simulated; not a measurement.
{"formula": "ZnCoP2O7", "space_group": "P2_1/c", "property": "magnetic ground state among collinear orders", "method": {"name": "r²SCAN+U (U = 2.3 eV on Co)", "program": "dft", "known_error": "On oxides and halides with a U in our tests, it told rightly whether a magnet has a net moment or is an antiferromagnet in 158 of 184, missed measured ordered moments by 0.3 μB on average, and gave an order to 10 of 11 that really have none. Its competing phases and elements may have used one too. Put on one zero, their energies agreed within 0.13 meV per atom in nine of ten, but about one magnetic run in fifty ended in another state."}, "notes": ["The moments are spins alone, and a site's is that within a sphere whose radius is about 0.4 of its atom's shortest bond.", "A label such as O7 counts that element's sites, in the structure's order.", "In our tests on oxides, the gap in r²SCAN with a U missed measured ones by 0.5 eV on average, and was about as often too wide as too narrow."], "caution": "Some of these results are doubtful; see the notes after them.", "structure": {"cell": {"a": 6.991, "b": 8.36, "c": 9.011, "beta": 113.16}, "sites": [["Zn", "4e", 0.1947, 0.058, 0.3161], ["Co", "4e", 0.2685, 0.0737, 0.8926], ["P", "4e", 0.0321, 0.7236, 0.9681], ["P", "4e", 0.4385, 0.7318, 0.258], ["O", "4e", 0.0179, 0.0899, 0.6566], ["O", "4e", 0.0543, 0.6135, 0.3997], ["O", "4e", 0.1237, 0.2317, 0.4515], ["O", "4e", 0.2493, 0.6692, 0.0999], ["O", "4e", 0.3803, 0.2398, 0.2965], ["O", "4e", 0.385, 0.61, 0.8097], ["O", "4e", 0.474, 0.5985, 0.3818]], "relaxed_in": "r²SCAN+U (U = 2.3 eV on Co)", "starting_structure": "a calculated one from the Materials Project"}, "values": {"magnetic_order": "antiferromagnetic", "kind_of_order_is_decided_in_this_method": true, "net_moment_μB_per_formula_unit": 0.0, "site_moments_μB": {"Co": [2.64, -2.64], "O7": [0.04, -0.04]}, "list_of_orders": [{"order": "spins opposed in none of the Co–Co pairs at 3.29 Å, all at 5.01 Å and all at 5.38 Å", "energy_meV_per_magnetic_atom": -1.6}, {"order": "the ground state's order (spins opposed in none of the Co–Co pairs at 3.29 Å, none at 5.01 Å and all at 5.38 Å)", "energy_meV_per_magnetic_atom": -1.5}, {"order": "spins opposed in all of the Co–Co pairs at 3.29 Å, none at 5.01 Å and none at 5.38 Å", "energy_meV_per_magnetic_atom": -1.3}, {"order": "spins opposed in all of the Co–Co pairs at 3.29 Å, all at 5.01 Å and none at 5.38 Å", "energy_meV_per_magnetic_atom": -1.2}, {"order": "parallel spins", "energy_meV_per_magnetic_atom": 0}]}, "ground_state": {"method": "r²SCAN+U", "program": "dft", "energy_above_hull_meV_per_atom": 0}, "notes_on_the_results": {"notes": ["By their coarse meshes of k-points, the list's energies can be several meV off.", "Learned potentials relaxed some other structures of this formula and put them higher, and DFT didn't calculate them, so one may still be lower.", "Spins are parallel out to 5.01 Å, and opposed in all of the Co–Co pairs at 5.38 Å and in all at 5.53 Å. The spins form (001) layers 1.8 to 2.4 Å apart, two up and two down.", "This is the lowest state found from 14 collinear starts. The list's distances and energies, per Co, are from rougher runs with fewer k-points, on the structure relaxed from parallel spins. With the full k-points, and relaxed only where that promised a gain, this state lies 1.5 meV per Co below parallel spins. Relaxing this order promised next to no gain, so its structure is the one to which the parallel start relaxed. The order that is lowest in the list has no final run to set against this one, so the pattern of the opposed spins is in doubt. The list leaves out further states, from −0.9 up.", "The electrons with a U may settle in several states, and this is the lowest that a search found in this cell."]}}